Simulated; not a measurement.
{"material": "amorphous NdScO₃ on Si", "family": "amorphous insulators on silicon, germanium and other cubic channels", "design": {"channel": "Si", "host": "Nd", "guest": "Sc", "share": 0.5, "nitrogen": 0}, "what": "one cell of amorphous NdScO₃", "formula": "Nd20Sc20O60", "method": "Quenched from the melt with the learned potential PET-MAD, which also gave the vibrations, and relaxed with its cell in r²SCAN (our DFT code). The gap with vibrations is from one snapshot, so its difference from the gap at rest is noisy. A gap is at Γ. It passes over one filled level for every 20 anions, and up to as many empty ones that are spread over fewer than ten atoms. The optical permittivity is from r²SCAN in VASP.", "check_against_measurements": {"summary": "This method failed its check, against internal photoemission from one group on 12 channels and photoemission from seven groups on silicon. Between channels, a change in the insulator's conduction edge over the channel's valence edge was 0.68 eV off (root mean square), where 0.5 was allowed and predicting no change gives 0.70. A change of insulator was 0.69 eV off for electrons, against 0.64, and 0.87 for holes, against 0.92. Without silica, both were about twice as far off as predicting no change. Against internal photoemission, the conduction edges of insulators other than silica lay 0.5 eV too low on silicon, on average, and 0.5 eV too high on germanium. Barriers for holes were 0.7 eV too high on average, and Al₂O₃'s and HfO₂'s on silicon 0.9 to 2.3 eV too high. Nine of the alloy channels weren't compared, SiGe among them. The channel's gap, which the barrier for electrons subtracts, is unchecked, as are the density, the permittivity and the bonds.", "properties": {}}, "known_limit": "Where our DFT code holds a lanthanide's 4f shell in the core, it uses pslibrary's PAW files with an added f projector. That projector was set by agreement with VASP, so a repeat in VASP isn't wholly independent.", "caveats": ["The learned potential treated Nd as La. DFT has Nd with its 4f shell in the core, so the edges leave out any 4f levels.", "By our own rule, a cell is partly crystallised if its cations' strongest Bragg peak is over half a perfect crystal's. Glassy ones have 0.15 to 0.4 of it, and some lie between.", "The hybrid's gaps of these glasses can miss those of real films by about 2 eV either way. Silica's is 9.9 eV against a measured 8.9 (Afanas'ev and Stesmans, 2000)."], "quench_ps": 14.1, "partly_crystallised": false, "density_g_cm3": 5.295, "optical_permittivity_zz": 4.065, "gap_ev": {"r2scan": 3.677, "hse06": 4.65, "dielectric_dependent_pbe0": 5.359, "dielectric_dependent_pbe0_with_vibrations": 5.074}, "cations": {"Nd": {"anions_around": 6.35, "median_bond_angstrom": 2.417}, "Sc": {"anions_around": 5.65, "median_bond_angstrom": 2.088}}, "largest_force_left_ev_angstrom": 0.055, "structure_from_learned_potential": {"lattice_angstrom": [[11.531, 0.0, 0.0], [0.0, 11.531, 0.0], [0.0, 0.0, 11.531]], "sites_fractional": [["O", 0.522, 0.2069, 0.9662], ["Nd", 0.8127, 0.3546, 0.4676], ["Nd", 0.7218, 0.2374, 0.166], ["O", 0.1523, 0.3461, 0.3101], ["Nd", 0.9908, 0.4396, 0.2159], ["O", 0.0411, 0.0313, 0.0204], ["Sc", 0.3487, 0.7922, 0.7128], ["Nd", 0.4167, 0.1097, 0.1544], ["O", 0.3122, 0.0454, 0.9891], ["Sc", 0.5512, 0.4372, 0.2999], ["Sc", 0.8049, 0.8281, 0.5434], ["O", 0.6298, 0.4726, 0.6058], ["O", 0.0008, 0.7439, 0.065], ["O", 0.6219, 0.0636, 0.1963], ["O", 0.2157, 0.7162, 0.0077], ["Nd", 0.1692, 0.1924, 0.9527], ["O", 0.8388, 0.4227, 0.0829], ["O", 0.2626, 0.1424, 0.7685], ["Nd", 0.9165, 0.8889, 0.1606], ["O", 0.6152, 0.3065, 0.3958], ["O", 0.7277, 0.5198, 0.3403], ["Nd", 0.8056, 0.5642, 0.7133], ["O", 0.2373, 0.8106, 0.4627], ["O", 0.0878, 0.9907, 0.504], ["O", 0.8928, 0.2654, 0.297], ["O", 0.5873, 0.396, 0.1358], ["O", 0.3864, 0.3785, 0.3098], ["O", 0.6809, 0.7764, 0.67], ["O", 0.8165, 0.8835, 0.9788], ["Sc", 0.454, 0.3725, 0.9889], ["Sc", 0.8351, 0.674, 0.3448], ["Sc", 0.2776, 0.3835, 0.4426], ["O", 0.7787, 0.7328, 0.193], ["O", 0.0069, 0.8731, 0.8314], ["O", 0.4289, 0.8208, 0.8633], ["O", 0.2752, 0.6327, 0.7511], ["Sc", 0.1312, 0.693, 0.182], ["O", 0.1136, 0.866, 0.2495], ["Nd", 0.4023, 0.7103, 0.0697], ["Sc", 0.6307, 0.6105, 0.4826], ["O", 0.8092, 0.6436, 0.524], ["O", 0.3962, 0.3989, 0.5808], ["O", 0.2128, 0.8987, 0.7191], ["Sc", 0.9301, 0.7382, 0.9113], ["Nd", 0.072, 0.1724, 0.3938], ["O", 0.9997, 0.7729, 0.5788], ["Sc", 0.042, 0.913, 0.6632], ["Sc", 0.9929, 0.3176, 0.6892], ["Nd", 0.1791, 0.896, 0.9382], ["O", 0.146, 0.3958, 0.7141], ["Sc", 0.2993, 0.8852, 0.2957], ["Sc", 0.2958, 0.2937, 0.6958], ["O", 0.0683, 0.3594, 0.0152], ["Nd", 0.704, 0.5751, 0.0685], ["O", 0.4151, 0.9028, 0.1636], ["O", 0.5936, 0.7456, 0.0522], ["Sc", 0.5526, 0.3113, 0.561], ["Sc", 0.5497, 0.8525, 0.5408], ["O", 0.343, 0.3922, 0.8439], ["O", 0.7714, 0.6616, 0.8926], ["O", 0.4505, 0.862, 0.3954], ["O", 0.2316, 0.2314, 0.5262], ["Sc", 0.2744, 0.411, 0.1805], ["Nd", 0.4549, 0.529, 0.7298], ["O", 0.8731, 0.9721, 0.6588], ["O", 0.2378, 0.5501, 0.471], ["Nd", 0.1791, 0.5258, 0.9183], ["O", 0.0041, 0.6391, 0.3056], ["Nd", 0.8861, 0.0419, 0.8796], ["Nd", 0.2896, 0.0251, 0.539], ["Sc", 0.3536, 0.674, 0.4254], ["Nd", 0.6469, 0.8294, 0.869], ["Nd", 0.4406, 0.063, 0.8264], ["Nd", 0.1055, 0.5892, 0.6212], ["O", 0.7962, 0.2046, 0.9817], ["O", 0.3153, 0.2778, 0.0826], ["O", 0.3688, 0.5087, 0.0605], ["O", 0.1483, 0.5277, 0.1374], ["Nd", 0.6607, 0.2723, 0.8264], ["O", 0.484, 0.2215, 0.6968], ["O", 0.6677, 0.7676, 0.4193], ["Sc", 0.9118, 0.333, 0.948], ["O", 0.9979, 0.2095, 0.8331], ["O", 0.297, 0.705, 0.2528], ["O", 0.0061, 0.6089, 0.8169], ["O", 0.5, 0.5887, 0.3673], ["Nd", 0.6055, 0.867, 0.2479], ["O", 0.6777, 0.9692, 0.5135], ["O", 0.6702, 0.0464, 0.7965], ["O", 0.9436, 0.4622, 0.5965], ["O", 0.2858, 0.0573, 0.3297], ["Sc", 0.0639, 0.8329, 0.4182], ["O", 0.5783, 0.4559, 0.8847], ["O", 0.7111, 0.2406, 0.6149], ["Sc", 0.7325, 0.0685, 0.633], ["O", 0.4584, 0.6947, 0.5849], ["O", 0.8429, 0.381, 0.7976], ["O", 0.8898, 0.8498, 0.377], ["O", 0.4406, 0.9389, 0.6469], ["O", 0.9605, 0.2301, 0.543]]}, "structure_after_r2scan": {"lattice_angstrom": [[11.617, -0.266, 0.069], [-0.266, 11.468, 0.099], [0.069, 0.099, 11.173]], "sites_fractional": [["O", 0.5035, 0.1954, 0.9429], ["Nd", 0.7891, 0.3647, 0.4788], ["Nd", 0.7233, 0.244, 0.1838], ["O", 0.1411, 0.3398, 0.3137], ["Nd", 0.9933, 0.4401, 0.2206], ["O", 0.0347, 0.0301, 0.0364], ["Sc", 0.3504, 0.7932, 0.7082], ["Nd", 0.4299, 0.106, 0.1402], ["O", 0.3016, 0.0361, 0.9952], ["Sc", 0.5417, 0.4359, 0.2962], ["Sc", 0.8126, 0.835, 0.5461], ["O", 0.6272, 0.4754, 0.598], ["O", 0.0134, 0.7516, 0.0613], ["O", 0.6271, 0.0659, 0.1913], ["O", 0.22, 0.7107, 0.998], ["Nd", 0.1621, 0.1854, 0.9724], ["O", 0.8416, 0.4286, 0.0876], ["O", 0.2383, 0.1486, 0.7883], ["Nd", 0.9299, 0.8895, 0.1633], ["O", 0.6039, 0.3022, 0.3904], ["O", 0.7258, 0.5207, 0.3383], ["Nd", 0.7928, 0.5565, 0.7194], ["O", 0.2534, 0.8228, 0.4649], ["O", 0.1003, 0.0015, 0.4997], ["O", 0.8809, 0.2752, 0.3156], ["O", 0.5876, 0.3866, 0.1313], ["O", 0.3763, 0.383, 0.314], ["O", 0.6808, 0.7777, 0.6711], ["O", 0.8151, 0.8814, 0.986], ["Sc", 0.4517, 0.3696, 0.979], ["Sc", 0.8425, 0.6737, 0.3475], ["Sc", 0.2623, 0.39, 0.4452], ["O", 0.7872, 0.73, 0.1907], ["O", 0.0066, 0.8775, 0.8364], ["O", 0.4418, 0.8235, 0.8587], ["O", 0.2747, 0.6314, 0.744], ["Sc", 0.1377, 0.6908, 0.1797], ["O", 0.132, 0.867, 0.2432], ["Nd", 0.4036, 0.7119, 0.0611], ["Sc", 0.6292, 0.6183, 0.4801], ["O", 0.8128, 0.648, 0.5312], ["O", 0.3883, 0.3989, 0.5829], ["O", 0.2259, 0.908, 0.7381], ["Sc", 0.9281, 0.7357, 0.9122], ["Nd", 0.0429, 0.1809, 0.4192], ["O", 0.021, 0.7765, 0.5832], ["Sc", 0.0573, 0.9193, 0.669], ["Sc", 0.9814, 0.3196, 0.696], ["Nd", 0.1689, 0.8907, 0.9516], ["O", 0.1345, 0.4042, 0.721], ["Sc", 0.3175, 0.886, 0.2891], ["Sc", 0.2742, 0.2943, 0.6993], ["O", 0.07, 0.3544, 0.0302], ["Nd", 0.7068, 0.5764, 0.0791], ["O", 0.4301, 0.9005, 0.149], ["O", 0.596, 0.7381, 0.0549], ["Sc", 0.5307, 0.2975, 0.5562], ["Sc", 0.5608, 0.8607, 0.5363], ["O", 0.3359, 0.3947, 0.8415], ["O", 0.7676, 0.6587, 0.8929], ["O", 0.4678, 0.8498, 0.3823], ["O", 0.1963, 0.2403, 0.5353], ["Sc", 0.2704, 0.405, 0.1761], ["Nd", 0.4533, 0.5283, 0.7203], ["O", 0.8893, 0.9714, 0.6603], ["O", 0.2339, 0.5563, 0.472], ["Nd", 0.1807, 0.5247, 0.9126], ["O", 0.005, 0.6308, 0.3018], ["Nd", 0.8878, 0.0393, 0.882], ["Nd", 0.3029, 0.0434, 0.5259], ["Sc", 0.3624, 0.6772, 0.4219], ["Nd", 0.6518, 0.8318, 0.868], ["Nd", 0.4085, 0.054, 0.815], ["Nd", 0.0979, 0.5908, 0.622], ["O", 0.7963, 0.2016, 0.9945], ["O", 0.3182, 0.2714, 0.0835], ["O", 0.3782, 0.507, 0.0587], ["O", 0.1553, 0.5272, 0.1368], ["Nd", 0.6675, 0.2549, 0.8388], ["O", 0.4235, 0.1811, 0.6406], ["O", 0.6817, 0.7758, 0.4152], ["Sc", 0.9139, 0.3319, 0.9572], ["O", 0.9963, 0.2126, 0.8429], ["O", 0.3031, 0.7064, 0.2482], ["O", 0.0032, 0.6063, 0.8201], ["O", 0.5039, 0.5927, 0.3582], ["Nd", 0.6143, 0.8645, 0.2326], ["O", 0.6989, 0.9773, 0.5142], ["O", 0.6975, 0.0512, 0.7941], ["O", 0.9375, 0.4584, 0.5892], ["O", 0.3274, 0.0593, 0.3245], ["Sc", 0.0818, 0.8427, 0.4191], ["O", 0.578, 0.4423, 0.8633], ["O", 0.679, 0.2434, 0.626], ["Sc", 0.7656, 0.0866, 0.6227], ["O", 0.4674, 0.6946, 0.5807], ["O", 0.8414, 0.3763, 0.8007], ["O", 0.9087, 0.8517, 0.377], ["O", 0.4416, 0.9388, 0.6331], ["O", 0.9103, 0.2117, 0.5673]]}, "run_times": ["r²SCAN and HSE06 on the channel's crystal in our DFT code (8 atoms): 26 s on 16 vCPUs (Intel Xeon).", "melt, quench and vibrations of the glass with PET-MAD, 6 runs (100 atoms): 2,525 to 7,124 s each on 4 vCPUs (AMD EPYC).", "r²SCAN relaxation of the glass in our DFT code, 6 runs (100 atoms): 123 to 867 s each on 16 vCPUs (AMD EPYC, Intel Xeon).", "levels of the glass in our DFT code, once with HSE06 and twice with dielectric-dependent PBE0, 6 runs (100 atoms): 252 to 1,923 s each on 16 vCPUs (AMD EPYC).", "melt and quench of the insulator on the channel with PET-MAD, 10 runs (214 atoms): 1,047 to 3,923 s each on 16 vCPUs (AMD EPYC).", "r²SCAN relaxation of the stack in our DFT code, 10 runs (214 atoms): 173 to 305 s each on 16 vCPUs (AMD EPYC, Intel Xeon)."]}